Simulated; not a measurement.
{"formula": "Rb2Na3Br5", "space_group": "C2/m", "property": "spin–orbit splittings at the band edges", "method": {"name": "r²SCAN with spin–orbit coupling", "program": "dft", "known_error": "In our tests on 11 semiconductors with no atom heavier than tellurium, r²SCAN's split-off energies were typically 5% under the measured ones (in Carrier and Wei, arXiv:cond-mat/0403409), while its gaps are usually too narrow, and its spin splittings have had only one test against measurement (Sakano et al., arXiv:1205.3005)."}, "notes": ["The bands, and so the gap, were made self-consistent with spin–orbit coupling, with no atom moved.", "The crystal has an inversion, which with time reversal keeps every level twofold, so no band's spins are split.", "The remaining notes are on the crystal's structure and ground state.", "The gap of a halide in r²SCAN+rVV10 is typically 25 to 35% too narrow, by our tests."], "caution": "Some of these results are doubtful; see the notes after them.", "values": {"r²SCAN_gap_without_the_coupling_eV": 4.72, "r²SCAN_gap_with_the_coupling_eV": 4.62, "valence_top_at": "Γ", "conduction_bottom_at": "Γ", "valence_spin_splitting_meV": 0, "valence_spin_splitting_coefficient_α_eV_Å": 0, "conduction_spin_splitting_meV": 0, "conduction_spin_splitting_coefficient_α_eV_Å": 0}, "structure": {"cell": {"a": 15.643, "b": 4.429, "c": 11.193, "beta": 125.27}, "sites": [["Rb", "4i", 0.1723, 0, 0.7679], ["Na", "2a", 0, 0, 0], ["Na", "4i", 0.3854, 0, 0.624], ["Br", "2d", 0, 0.5, 0.5], ["Br", "4i", 0.1937, 0, 0.3108], ["Br", "4i", 0.4149, 0, 0.0855]], "relaxed_in": "r²SCAN+rVV10", "starting_structure": "a calculated one from the Alexandria database"}, "ground_state": {"method": "r²SCAN+rVV10", "program": "dft", "energy_above_hull_meV_per_atom": 24, "magnetic_order": "none"}, "notes_on_the_results": {"notes": ["Without the coupling, the valence edge at Γ has three levels within 176 meV. With it, the second pair of levels there lies 132 meV lower than the first, and the third 324 meV lower. The closest fit to one threefold level has a split-off energy of 225 meV. That doesn't count as a value, since without the coupling another level lies only 120 meV beyond them, and may be among those pairs.", "Without the coupling, the conduction edge isn't a threefold level that lies clear of the other bands, so it gets no split-off energy."]}, "run_times": {"this_property": ["r²SCAN single point, 2 runs (10 atoms): 4 s (30 k-points) and 15 s (135 k-points) on 4 vCPUs.", "r²SCAN single point with band energies (10 atoms, 30 k-points, bands at 83 k-points): 6 s on 16 vCPUs (AMD EPYC).", "r²SCAN single point with band energies (10 atoms, 30 k-points, bands at 5 k-points): 4 s on 4 vCPUs (AMD EPYC).", "r²SCAN+SOC single point with band energies (10 atoms, 30 k-points, with a search for the band edges over many further k-points): 5 s on 16 vCPUs (AMD EPYC).", "Together these used 4.5 vCPU-minutes."]}}